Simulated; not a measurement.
{"formula": "Hg5Se4S", "space_group": "R3m", "property": "surface energy and work function", "of": {"face": "(1 1 -2 0)", "termination": "Hg5Se4S, with Hg5Se4S at 2.15 Å beneath it as cut"}, "method": {"name": "r²SCAN+rVV10 on a slab", "program": "dft", "known_error": "In our r²SCAN tests, work functions were 0.2 eV too low on average and up to 0.7 (37 faces of 16 crystals), and five elements' mean surface energies within 21% of measurement; compounds' are untested."}, "notes": ["The surface stress is rough: in our test on one face of a metal, it went from 0.8 to 1.9 N/m with the mesh and the thickness.", "The cut breaks 6.1 Hg–Se (2.65 Å) and 1.5 Hg–S (2.59 Å) bonds per nm², for the two new faces together.", "The slab is bare and stoichiometric. A learned potential (PET-OMat) chose its cut and starting positions, from which r²SCAN+rVV10 relaxed it. A reconstruction may have been missed, and no other thickness was tried.", "The values leave out spin–orbit coupling."], "caution": "Some of these results are doubtful; see the notes after them.", "values": {"surface_energy_J_per_m2": 0.31, "work_function_eV": null, "tensile_surface_stress_averaged_over_directions_N_per_m": 0.3, "outer_atoms_move_out_from_slab_middle_A": {"Se": 0.26, "Hg": {"least": -0.69, "greatest": -0.5}, "S": -0.02}}, "structure": {"cell": {"a": 4.307, "c": 52.844}, "sites": [["Hg", "3a", 0, 0, 0], ["Hg", "3a", 0, 0, 0.1977], ["Hg", "3a", 0, 0, 0.3956], ["Hg", "3a", 0, 0, 0.5987], ["Hg", "3a", 0, 0, 0.7966], ["Se", "3a", 0, 0, 0.1475], ["Se", "3a", 0, 0, 0.5485], ["Se", "3a", 0, 0, 0.7464], ["Se", "3a", 0, 0, 0.9495], ["S", "3a", 0, 0, 0.3473]], "relaxed_in": "r²SCAN+rVV10", "starting_structure": "a calculated one from the Alexandria database", "slab": {"atoms": 50, "thickness_A": 10.8, "surface_cell": {"a": 7.46, "b": 17.79, "gamma": 82.0}}}, "ground_state": {"method": "r²SCAN+rVV10", "program": "dft", "energy_above_hull_meV_per_atom": 32, "magnetic_order": "none"}, "notes_on_the_results": {"notes": ["The crystal has next to no gap, but the slab has one of 0.57 eV, and its Fermi level is taken at the middle of that. So its levels are unreliable, and aren't given as values.", "The atoms of so soft a crystal can stay where the learned potential left them, with forces under the limit, so the outer atoms' moves are unsure.", "The remaining notes are on the crystal's structure and ground state.", "The ground state's bands, in r²SCAN+rVV10, touch or overlap only slightly, and that functional can close a real gap."]}, "run_times": {"this_property": ["The learned potential PET-OMat, first guess at the structure, which DFT may not use (10 atoms): 7 s on 4 vCPUs (AMD EPYC).", "The learned potential PET-OMat, screening and relaxations of candidate slabs, 3 runs (at most 112 atoms): from 1.9 min (1 face) to 6.3 min (14 faces) on 16 vCPUs (AMD EPYC), summing to 11 min.", "r²SCAN+rVV10 relaxation in a fixed cell, 6 runs (cell with vacuum): from 2.8 min (30 atoms, 27 k-points, 7 steps) to 15 min (60 atoms, 15 k-points, 14 steps) on 16 vCPUs (AMD EPYC), summing to 47 min.", "r²SCAN+rVV10 single point, 11 runs: from 85 s (10 atoms, 936 k-points) to 4.5 min (60 atoms, 28 k-points, cell with vacuum) on 16 vCPUs (AMD EPYC), summing to 30 min.", "r²SCAN+rVV10 single point with band energies, 6 runs (cell with vacuum): from 2.6 min (30 atoms, 52 k-points, bands at 26 k-points) to 7.2 min (60 atoms, 28 k-points, bands at 17 k-points) on 16 vCPUs (AMD EPYC), summing to 30 min.", "Together these used 32 vCPU-hours.", "These runs were for 6 cuts of its faces together."]}}